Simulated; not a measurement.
{"formula": "Mo2FeNi3", "space_group": "P6_3/mmc", "property": "orbital make-up of the electronic states", "method": {"name": "r²SCAN, with Löwdin's projections of the states", "program": "our DFT code", "known_error": "In our tests on 61 crystals, our DFT code and VASP agreed within 0.05 eV on a centre and 1 point on a share nine times in ten, but another choice of orbitals often changes a share by 10 to 60% of itself, and typically moves a centre by 0.1 eV, or by 0.3 for an early metal's d and 0.7 for a metal's p."}, "notes": ["Our DFT code projects the states on free atoms' orbitals, made orthogonal by Löwdin's method, and our own script averages over energy, so counts and shares are approximate.", "A shell's centre is the mean energy of the middle 80% of its filled states, over all its element's atoms, and its marks are the means around their 10% and 90% points. Its count includes its share of the bonds, so a formally empty shell has one too.", "Energies are from the Fermi level, and states are counted down to −12 eV, or −17 for Mo 4d. A shell may have gaps between its marks, so its centre is a mean and needn't be a level. Weight in a distant band can pull a mark far out, and the centre too.", "Densities of states are of both spins, and are converged to about 5%, except beside narrow peaks and in dips. Those at the Fermi level are averaged over about 0.1 eV, so beside a steep edge they take in its tail.", "The rest of the states lies in shells that aren't named, such as most elements' outer s, or in no orbital, as between the atoms. Most metals' empty p shells aren't projected on, so their neighbours' counts and shares take in part of that weight.", "The remaining notes are on the crystal's structure and ground state.", "r²SCAN puts the magnetic metals Cr, Fe and Co too low in energy beside many of their compounds, so one that has been made can seem unstable, most of all where that element is among its competing phases.", "r²SCAN can give a metal moments that are too large, or that the real one lacks, and can choose the wrong order."], "values": {"filled_shells": {"Mo 4d": {"electrons_per_atom": 5.4, "centre_eV": -2.43, "lower_mark_eV": -5.1, "upper_mark_eV": -0.5}, "Fe 3d": {"electrons_per_atom": 6.6, "centre_eV": -3.5, "lower_mark_eV": -5.3, "upper_mark_eV": -1.2}, "Ni 3d": {"electrons_per_atom": 8.7, "centre_eV": -2.69, "lower_mark_eV": -4.5, "upper_mark_eV": -0.9}}, "states_at_the_fermi_level_per_eV_per_atom": 0.61, "mean_states_per_eV_per_atom_in_ranges_from_the_fermi_level": {"−1.5 to 0 eV": 1.22, "−0.3 to 0 eV": 0.6, "0 to 0.3 eV": 0.73, "0 to 1.5 eV": 0.93}, "shares_at_the_fermi_level_percent": {"Mo 4d": 48, "Ni 3d": 34, "Fe 3d": 6, "the rest": 12}, "states_at_the_fermi_level_per_eV_per_atom_of_its_element": {"Mo 4d": 0.88, "Fe 3d": 0.23, "Ni 3d": 0.42}}, "structure": {"cell": {"a": 4.773, "c": 7.511}, "sites": [["Mo", "4f", "1/3", "2/3", 0.0693], ["Fe", "2a", 0, 0, 0], ["Ni", "6h", 0.8286, 0.6572, 0.25]], "relaxed_in": "r²SCAN", "starting_structure": "a calculated one from the Alexandria database"}, "ground_state": {"method": "r²SCAN", "program": "our DFT code", "energy_above_hull_meV_per_atom": 84, "magnetic_order": "ferromagnetic"}, "notes_on_the_results": {"notes": ["Within 1.5 eV of the Fermi level the density of states, per eV and atom and averaged over about 0.1 eV, is highest (1.59) at −0.65 eV. Within 1.5 eV of the Fermi level it is lowest (0.59) at −0.10 eV."]}, "run_times": {"this_property": ["Our DFT code, r²SCAN single point with density of states (12 atoms, 405 k-points, 2,304-point k-mesh for the density of states, spin-polarised): 37 s on 16 vCPUs (AMD EPYC)."]}}